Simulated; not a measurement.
{"formula": "Cr4Zn2CN", "space_group": "P-3m1", "property": "magnetic moments under pressure", "method": {"name": "r²SCAN, from cells of slightly less and more volume with the shape and atoms relaxed, at 0 K", "program": "dft", "known_error": "In our tests of r²SCAN on three strongly magnetic metals, the net moment's fall with pressure was within 12% of the measured one in two of them, but three times too small in YFe₂, and in 29 crystals whose d ln m/d ln V was 1 or more, another meta-GGA found no magnetic order in half, and typically differed by a factor of two in the rest."}, "notes": ["r²SCAN can give V, Cr or Mn moments that are too large, or that the real metal lacks, and may then make it far too soft. In one test, on ten metals in which a third or more of the atoms were of those elements and had at least 1 μB, three bulk moduli were 24 to 43% below the measured ones, and the rest within 18%.", "The remaining notes are on the crystal's structure and ground state.", "r²SCAN can give a metal moments that are too large, or that the real one lacks, and can choose the wrong order.", "r²SCAN puts the magnetic metals Cr, Fe and Co too low in energy beside many of their compounds, so this crystal's energy above the hull may be too high."], "caution": "The crystal's structure or ground state is in some doubt; see the notes after the results.", "structure": {"cell": {"a": 2.838, "c": 13.189}, "sites": [["Cr", "2d", "1/3", "2/3", 0.0829], ["Cr", "2d", "1/3", "2/3", 0.4104], ["Zn", "2d", "1/3", "2/3", 0.7548], ["C", "1a", 0, 0, 0], ["N", "1b", 0, 0, 0.5]], "relaxed_in": "r²SCAN", "starting_structure": "a calculated one from the Open Quantum Materials Database"}, "values": {"log_moment_slope_with_log_volume": 1.93, "hydrostatic_bulk_modulus_GPa": 132}, "ground_state": {"method": "r²SCAN", "program": "dft", "energy_above_hull_meV_per_atom": 92, "magnetic_order": "antiferromagnetic", "kind_of_order_is_decided_in_this_method": false}, "notes_on_the_results": {"notes": ["With 2% less and more volume (steps of 0.02 in ln V), and the shape and atoms relaxed, in the same magnetic order, the pressure changes by +2.78 and −2.51 GPa, which is a bulk modulus of 132 GPa. Each 1% of volume changes a by 0.34% and c by 0.33%.", "The integral of the spin density's size, which is 1.23 μB per atom, changes by −3.85% when squeezed and by +3.86% when stretched, so d ln m/d ln V is 1.93.", "The remaining notes are on the crystal's structure and ground state.", "The magnetic order is undecided, since the lowest states are too close to rank with confidence.", "In its magnetic order, a distortion strains the crystal by up to 0.5% and shifts atoms by up to 0.07 Å, which is averaged out in the structure that is given."]}, "run_times": {"this_property": ["r²SCAN relaxation in a fixed cell, 7 runs (16 atoms, 480 k-points, spin-polarised): from 26 s (2 steps) to 74 s (5 steps) on 16 vCPUs, summing to 5.9 min."]}}